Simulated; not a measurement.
{"formula": "Pd5InSe", "space_group": "P4/mmm", "property": "Bader charges", "method": {"name": "r²SCAN, with Bader's analysis of the density", "program": "our DFT code", "known_error": "In our tests on over 100 crystals, our DFT code's and VASP's mean charges of an element differed by 0.01 e in the median, and by about 0.3 e at most, in perchlorates, where our DFT code's match a calculation with all the electrons."}, "notes": ["Sites are numbered by element in the order of the structure's list, and are given only where an element's atoms differ by 0.05 e or more.", "A Bader charge is not an oxidation state: in a salt it's usually smaller, and in an alloy it also counts how the atoms share the space.", "Our own script averages the atoms' charges, and gives any maximum of the density on a bond between two like atoms of a non-metal or metalloid to those atoms.", "Electrons between the atoms, as in an electride, count as an atom's unless the density has a maximum there."], "values": {"mean_charges_e": {"Pd": -0.13, "In": 0.86, "Se": -0.19}, "charges_of_unlike_sites_e": {"Pd1": -0.27, "Pd2": -0.1}, "mean_basin_volumes_Å3": {"Pd": 16.9, "In": 14.7, "Se": 16.6}}, "structure": {"cell": {"a": 4.048, "c": 7.065}, "sites": [["Pd", "1a", 0, 0, 0], ["Pd", "4i", 0, 0.5, 0.2788], ["In", "1c", 0.5, 0.5, 0], ["Se", "1b", 0, 0, 0.5]], "relaxed_in": "r²SCAN", "starting_structure": "a calculated one from the Materials Project"}, "ground_state": {"method": "r²SCAN", "program": "our DFT code", "energy_above_hull_meV_per_atom": 1, "magnetic_order": "none"}, "run_times": {"this_property": ["Our DFT code, r²SCAN single point with Bader charges (7 atoms, 720 k-points): 25 s on 4 vCPUs (Intel Xeon)."]}}